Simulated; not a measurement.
{"formula": "YIr2P", "space_group": "I4_1/amd", "property": "orbital make-up of the electronic states", "method": {"name": "r²SCAN, with Löwdin's projections of the states", "program": "our DFT code", "known_error": "In our tests on 61 crystals, our DFT code and VASP agreed within 0.05 eV on a centre and 1 point on a share nine times in ten, but another choice of orbitals often changes a share by 10 to 60% of itself, and typically moves a centre by 0.1 eV, or by 0.3 for an early metal's d and 0.7 for a metal's p."}, "notes": ["Our DFT code projects the states on free atoms' orbitals, made orthogonal by Löwdin's method, and our own script averages over energy, so counts and shares are approximate.", "A shell's centre is the mean energy of the middle 80% of its filled states, over all its element's atoms, and its marks are the means around their 10% and 90% points. Its count includes its share of the bonds, so a formally empty shell has one too.", "Energies are from the Fermi level, and states are counted down to −12 eV, or −17 for Y 4d and P 3p. A shell may have gaps between its marks, so its centre is a mean and needn't be a level. Weight in a distant band can pull a mark far out, and the centre too.", "Densities of states are of both spins, and are converged to about 5%, except beside narrow peaks and in dips. Those at the Fermi level are averaged over about 0.1 eV, so beside a steep edge they take in its tail.", "The rest of the states lies in shells that aren't named, such as most elements' outer s, or in no orbital, as between the atoms. Most metals' empty p shells aren't projected on, so their neighbours' counts and shares take in part of that weight.", "The d shell of Y is wide enough to take in part of the neighbours' states, so its weight in the filled states and at the Fermi level can be too high.", "These states are calculated without spin–orbit coupling, which would split Ir 5d."], "values": {"filled_shells": {"Y 4d": {"electrons_per_atom": 2.1, "centre_eV": -3.36, "lower_mark_eV": -7.9, "upper_mark_eV": -0.8}, "Ir 5d": {"electrons_per_atom": 7.9, "centre_eV": -3.67, "lower_mark_eV": -6.5, "upper_mark_eV": -1.5}, "P 3p": {"electrons_per_atom": 3.5, "centre_eV": -6.18, "lower_mark_eV": -8.1, "upper_mark_eV": -2.2}}, "states_at_the_fermi_level_per_eV_per_atom": 0.43, "mean_states_per_eV_per_atom_in_ranges_from_the_fermi_level": {"−1.5 to 0 eV": 0.41, "−0.3 to 0 eV": 0.34, "0 to 0.3 eV": 0.45, "0 to 1.5 eV": 0.64}, "shares_at_the_fermi_level_percent": {"Ir 5d": 42, "Y 4d": 30, "P 3p": 12, "the rest": 15}, "states_at_the_fermi_level_per_eV_per_atom_of_its_element": {"Y 4d": 0.52, "Ir 5d": 0.37, "P 3p": 0.21}}, "structure": {"origin_choice": 2, "cell": {"a": 3.966, "c": 35.092}, "sites": [["Y", "8e", 0, 0.25, 0.0503], ["Ir", "4a", 0, 0.75, 0.125], ["Ir", "4b", 0, 0.25, 0.375], ["Ir", "8e", 0, 0.25, 0.2272], ["P", "8e", 0, 0.25, 0.1633]], "relaxed_in": "r²SCAN", "starting_structure": "a calculated one, made by putting other elements into a structure from the Materials Project or the Crystallography Open Database and relaxing it with the learned potential PET-OMat"}, "ground_state": {"method": "r²SCAN", "program": "our DFT code", "energy_above_hull_meV_per_atom": 0, "magnetic_order": "none"}, "notes_on_the_results": {"notes": ["Within 1.5 eV of the Fermi level the density of states, per eV and atom and averaged over about 0.1 eV, is highest (0.98) at +1.05 eV. Within 1.5 eV of the Fermi level it is lowest (0.20) at −0.75 eV."]}, "run_times": {"this_property": ["Our DFT code, r²SCAN single point with density of states (16 atoms, 9×9×9 k-mesh, 17×17×17 k-mesh for the density of states): 88 s on 16 vCPUs (AMD EPYC)."]}}